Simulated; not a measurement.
{"step": "CH3OH* → CH2OH* + H*", "face": "HfSi(210)", "about": "Part of a network of reactions for the thermal atomic layer deposition of HfSi on itself. The slab was cut from the crystal at rev-vdW-DF2's lattice (a = 6.878, b = 3.778, c = 5.234 Å), and is 6.0 Å thick, with its lowest 42% of atoms held and Si outermost. In rev-vdW-DF2 it had the lowest surface energy of 39 endings of 9 low-index faces that aren't polar, each in its smallest cell, at chemical potentials midway between those of the film's equilibria with its two neighbouring solids. In rev-vdW-DF2's tests of this slab with Cl, CO and an adatom, a finer k-mesh than the energies' moved an energy of adsorption by up to 0.004 eV (0.2%), a wider cell (where the site was the same) by 0.009 eV (0.5%), and more held layers by 0.07 eV (4.1%), where the percentages are of those energies' mean size.", "method": "Plane-wave PAW DFT in our DFT code. rev-vdW-DF2 made the structures and vibrations, from starts that learned potentials proposed, and r²SCAN+rVV10, optB88-vdW and RPBE are single points on those structures. optB88-vdW is close kin to rev-vdW-DF2, so their agreement shows little, and RPBE has no dispersion, so it binds large fragments too weakly. A star marks what is adsorbed. Each fragment is alone in its cell on a clean face, where a film that grows is crowded and rough. Energies are electronic, with no zero-point energy unless they say so. The slab is Hf24Si24, with its lowest 20 atoms held, in a cell of 1.07 nm² by 22.5 Å, with a dipole correction. Its k-mesh is 2×2 shifted for structures and 3×3 for energies, which are extrapolated from a Gaussian smearing of 0.2 eV. Each energy had a search for lower electronic states. rev-vdW-DF2's also tested for a magnet, and the other methods have spin only where it found one. Wavenumbers are with the slab held still, so by the reduced mass the stretch of a bond to one of its atoms is too low, by up to about half where that atom is much the lighter. Reactants and products are each at their lowest found, and apart, from runs that aren't among those timed here. Free molecules and solids were relaxed in rev-vdW-DF2 too, in cells and meshes of their own, and each method has one cutoff for them and the slab. Atoms count as bonded within 1.22 times the sum of their covalent radii plus 0.1 Å, and hollows of different stacking aren't told apart.", "search": "The learned potential PET-MAD began 18 scans and 40 guesses with the bonds half made, and refined the lowest, which it also tried at 24 other places. Another learned potential climbed from 32 copies of the lowest tops. DFT tried 4 of the lowest paths, and a lower one may exist. Moves between sites and conformers are taken to be faster than the step. One calculator jumped between all these structures, which is the likely cause of any warning on its trajectory's energy.", "known_errors": ["Against 15 barriers of small molecules on Ru, Rh, Ir and NiAl, derived from measurements (three are those of functionals that match molecular beams, one of them RPBE), the mean absolute error was 0.41 eV (46% of the mean size) in rev-vdW-DF2, 0.50 (55%) in r²SCAN+rVV10, 0.35 (39%) in optB88-vdW and 0.16 (18%) in RPBE. On average rev-vdW-DF2 put the 7 from the gas 0.56 eV (77%) too low, the 5 splittings on the surface 0.29 eV (31%) too low and the 3 recombinations 0.28 eV (22%) too high. In rev-vdW-DF2, 29 differences between them of over 0.2 eV (0.87 on average) were 58% off, and 86% had the right sign. So rev-vdW-DF2 missed our pass mark (0.2 eV and 25%, with differences under 50% off and 85% right in sign). RPBE met it. Trends between faces are barely tested. No measured case had a halogen, a precursor or a large ligand, or was on Mo or a silicide.", "A random 162 steps were searched again on PET-MAD alone, about three times as hard and from another seed. In rev-vdW-DF2 its top was over 0.1 eV lower (about 14% of a typical barrier) in 24, and that much higher in 11. Only 10 of the lower ones were converged saddles that lead to the products, and those were at most 0.5 eV lower.", "As a test of the program alone, VASP made r²SCAN+rVV10 single points on the same structures for 1099 steps of smaller fragments without spin. Its barriers differed from our DFT code's by a mean 0.004 eV (0.6% of their mean size), and by at most 0.03."], "outcome": "The top is a saddle that was converged on DFT's forces, with a negative curvature along its mode. DFT relaxations from its two sides gave the structures before and after it. Those could stop at 0.05 eV/Å, so either may be a shelf and no true minimum.", "top_above_the_reactants_eV": {"rev-vdW-DF2": 1.37, "r²SCAN+rVV10": 1.47, "optB88-vdW": 1.45, "RPBE": 1.53, "range": "0.16 eV, 11% of their mean size (0.10 eV without RPBE)"}, "top_above_the_free_molecule_eV": {"rev-vdW-DF2": 0.22, "r²SCAN+rVV10": 0.19, "optB88-vdW": 0.25, "RPBE": 0.92, "range": "0.73 eV, 185% of their mean size (0.06 eV without RPBE)", "signs": "agree"}, "reaction_energy_eV": {"rev-vdW-DF2": 0.71, "r²SCAN+rVV10": 0.75, "optB88-vdW": 0.74, "RPBE": 0.92, "range": "0.21 eV, 27% of their mean size (0.04 eV without RPBE)", "signs": "agree"}, "rates": {"about": "By transition-state theory, at kT/h over the highest in free energy of the top and the two sides, with no tunnelling, diffusion or count of equivalent paths. Where two fragments meet, a constant is per site, and is to be multiplied by both coverages. The adsorbate's atoms vibrate harmonically on a rigid slab, with imaginary modes and those under 50 cm⁻¹ raised to that, which understates the entropy of what is loosely bound.", "°C": [200, 300, 400], "forward": {"rev-vdW-DF2_zero_point_change_to_the_top_eV": -0.19, "rev-vdW-DF2_prefactor_over_the_top_at_300_°C_per_s": "9.1e+11", "log10_rate_constant_per_s": {"rev-vdW-DF2": [-0.7, 1.5, 3.1], "r²SCAN+rVV10": [-1.7, 0.7, 2.4], "optB88-vdW": [-1.5, 0.8, 2.5], "RPBE": [-2.4, 0.1, 1.9], "range": [1.7, 1.4, 1.2], "range_without_RPBE": [1.0, 0.8, 0.7]}}, "backward": {"rev-vdW-DF2_zero_point_change_to_the_top_eV": -0.05, "rev-vdW-DF2_prefactor_over_the_top_at_300_°C_per_s": "1.5e+13", "log10_rate_constant_per_s": {"rev-vdW-DF2": [6.5, 7.7, 8.6], "r²SCAN+rVV10": [6.0, 7.3, 8.2], "optB88-vdW": [6.1, 7.4, 8.3], "RPBE": [7.1, 8.2, 9.0], "range": [1.1, 0.9, 0.8], "range_without_RPBE": [0.5, 0.4, 0.4]}}, "from_the_gas": {"about": "Of an ideal gas that is trapped at every collision, and then either leaves or takes this step, on 15 sites a nm².", "collisions_per_site_and_s_at_10_Pa": [14000.0, 13000.0, 12000.0], "log10_chance_per_collision": {"rev-vdW-DF2": [-5.2, -4.9, -4.7], "r²SCAN+rVV10": [-4.9, -4.7, -4.5], "optB88-vdW": [-5.6, -5.3, -5.0], "RPBE": [-12.7, -11.1, -9.9], "range": [7.8, 6.4, 5.4], "range_without_RPBE": [0.7, 0.6, 0.5]}}}, "in_rev-vdW-DF2": {"apart": {"CH3OH*": "O to 1 Hf", "CH2OH*": "C to 1 Si; O to 1 Hf", "H*": "H to 2 Hf"}, "along_the_path": {"before": {"eV_against_the_top_on_the_structures_mesh": -1.35, "parting_C1–H4_Å": 1.1, "bonded": "O to 1 Hf"}, "top": {"eV_against_the_top_on_the_structures_mesh": 0.0, "parting_C1–H4_Å": 1.67, "bonded": "C to 1 Hf; H to 2 Hf; O to 1 Hf"}, "after": {"eV_against_the_top_on_the_structures_mesh": -0.63, "parting_C1–H4_Å": 2.53, "bonded": "C to 2 Hf; H to 2 Hf; O to 1 Hf"}}, "at_the_top": {"bonds_to_the_slab_Å": {"C1–Hf(s)": [2.38], "H4–Hf(s)": [1.94, 2.34], "O5–Hf(s)": [2.33]}, "own_bonds_Å": {"C1–H2": 1.09, "C1–H3": 1.09, "C1–O5": 1.44, "O5–H6": 0.99}, "bader_charge_e": -0.51, "bader_charges_e": {"C1": 0.18, "H2": 0.04, "H3": 0.05, "H4": -0.26, "O5": -1.08, "H6": 0.56}, "work_function_eV": {"clean": 4.4, "with_it": 4.07}, "d_band_centre_of_the_bonded_atoms_when_clean_eV": 1.42, "largest_move_of_a_slab_atom_Å": 0.25, "wavenumbers_cm-1": "957i 101 128 139 264 407 508 541 758 909 1040 1107 1277 1401 1504 2996 3086 3389", "structure_Å": "C1 0.00 0.00 2.02; H2 0.95 -0.43 2.35; H3 -0.86 -0.37 2.58; H4 -0.56 -0.80 0.66; O5 -0.02 1.44 2.05; H6 0.90 1.79 2.07; Hf(s) -0.08 0.86 -0.20; Hf(s) -2.14 -1.61 -0.86"}}, "notes": ["No barrier was sought between the gas and its adsorbed state."], "run_times": ["a search for a fragment's poses with the learned potential PET-MAD (54 atoms): 110 s on 16 vCPUs (Intel Xeon).", "a search for a step's saddles with the learned potential PET-MAD (54 atoms): 474 s on 16 vCPUs (Intel Xeon).", "rev-vdW-DF2 search for a saddle and its ends in our DFT code, with the learned potential PET-MAD choosing the steps, 2 runs (54 atoms): 575 to 843 s each on 16 vCPUs (AMD EPYC, Intel Xeon).", "rev-vdW-DF2 relaxation of a slab in our DFT code (48 atoms): 69 s on 16 vCPUs (Intel Xeon).", "rev-vdW-DF2 single point on a slab in our DFT code, with a search for lower electronic states, 3 runs (48 to 54 atoms): 25 to 248 s each on 16 vCPUs (AMD EPYC, Intel Xeon).", "r²SCAN+rVV10 single point on a slab in our DFT code, with a search for lower electronic states, 2 runs (48 to 54 atoms): 90 to 306 s each on 16 vCPUs (AMD EPYC, Intel Xeon).", "optB88-vdW single point on a slab in our DFT code, with a search for lower electronic states, 2 runs (48 to 54 atoms): 50 to 80 s each on 16 vCPUs (AMD EPYC, Intel Xeon).", "RPBE single point on a slab in our DFT code, with a search for lower electronic states, 2 runs (48 to 54 atoms): 24 to 44 s each on 16 vCPUs (AMD EPYC).", "searches for saddles and their ends with a learned potential, and not DFT (54 atoms): 7 s on one shared H100.", "rev-vdW-DF2 force constants of an adsorbate by finite differences in our DFT code (54 atoms): 1,118 s on 16 vCPUs (Intel Xeon)."]}